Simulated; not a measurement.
{"formula": "RuSb2Te", "space_group": "Immm", "property": "orbital make-up of the electronic states", "method": {"name": "r²SCAN+rVV10, with Löwdin's projections of the states", "program": "our DFT code", "known_error": "In our tests on 61 crystals, our DFT code and VASP agreed within 0.05 eV on a centre and 1 point on a share nine times in ten, but another choice of orbitals often changes a share by 10 to 60% of itself, and typically moves a centre by 0.1 eV, or by 0.3 for an early metal's d and 0.7 for a metal's p."}, "notes": ["Our DFT code projects the states on free atoms' orbitals, made orthogonal by Löwdin's method, and our own script averages over energy, so counts and shares are approximate.", "A shell's centre is the mean energy of the middle 80% of its filled states, over all its element's atoms, and its marks are the means around their 10% and 90% points. Its count includes its share of the bonds, so a formally empty shell has one too.", "Energies are from the Fermi level, and states are counted down to −12 eV, or −17 for Sb 5s, Sb 5p, Te 5s and Te 5p. A shell may have gaps between its marks, so its centre is a mean and needn't be a level. Weight in a distant band can pull a mark far out, and the centre too.", "Densities of states are of both spins, and are converged to about 5%, except beside narrow peaks and in dips. Those at the Fermi level are averaged over about 0.1 eV, so beside a steep edge they take in its tail.", "The rest of the states lies in shells that aren't named, such as most elements' outer s, or in no orbital, as between the atoms. Most metals' empty p shells aren't projected on, so their neighbours' counts and shares take in part of that weight.", "These states are calculated without spin–orbit coupling, which would split Sb 5p and Te 5p."], "caution": "The crystal's structure or ground state is in some doubt; see the notes after the results.", "values": {"filled_shells": {"Ru 4d": {"electrons_per_atom": 7.6, "centre_eV": -2.42, "lower_mark_eV": -5.0, "upper_mark_eV": -1.0}, "Sb 5s": {"electrons_per_atom": 1.7, "centre_eV": -9.3, "lower_mark_eV": -11.3, "upper_mark_eV": -5.1}, "Sb 5p": {"electrons_per_atom": 3.2, "centre_eV": -3.0, "lower_mark_eV": -7.0, "upper_mark_eV": -0.8}, "Te 5s": {"electrons_per_atom": 1.8, "centre_eV": -12.2, "lower_mark_eV": -13.6, "upper_mark_eV": -8.3}, "Te 5p": {"electrons_per_atom": 3.9, "centre_eV": -4.02, "lower_mark_eV": -6.4, "upper_mark_eV": -1.5}}, "states_at_the_fermi_level_per_eV_per_atom": 0.058, "mean_states_per_eV_per_atom_in_ranges_from_the_fermi_level": {"−1.5 to 0 eV": 0.68, "−0.3 to 0 eV": 0.08, "0 to 0.3 eV": 0.13, "0 to 1.5 eV": 0.32}, "shares_at_the_fermi_level_percent": {"Sb 5p": 34, "Te 5p": 31, "Ru 4d": 23, "Te 5s": 4, "Sb 5s": 4, "the rest": 4}, "states_at_the_fermi_level_per_eV_per_atom_of_its_element": {"Ru 4d": 0.054, "Sb 5s": 0.004, "Sb 5p": 0.04, "Te 5s": 0.009, "Te 5p": 0.071}}, "structure": {"cell": {"a": 9.224, "b": 9.344, "c": 9.351}, "sites": [["Ru", "8k", 0.25, 0.25, 0.25], ["Sb", "8m", 0.1541, 0, 0.158], ["Sb", "8n", 0.1601, 0.3467, 0], ["Te", "8l", 0, 0.3254, 0.3422]], "relaxed_in": "r²SCAN+rVV10", "starting_structure": "a calculated one from the Alexandria database"}, "ground_state": {"method": "r²SCAN+rVV10", "program": "our DFT code", "energy_above_hull_meV_per_atom": 55, "magnetic_order": "none"}, "notes_on_the_results": {"notes": ["Within 1.5 eV of the Fermi level the density of states, per eV and atom and averaged over about 0.1 eV, is highest (1.13) at −1.45 eV. Within 1.5 eV of the Fermi level it is lowest (0.043) at −0.05 eV.", "The remaining notes are on the crystal's structure and ground state.", "The crystal lies 55 meV per atom above another structure of this formula, one from our own calculations in space group P-1.", "The ground state's bands, in r²SCAN+rVV10, touch or overlap only slightly, and that functional can close a real gap."]}, "run_times": {"this_property": ["Our DFT code, r²SCAN+rVV10 single point with density of states (16 atoms, 6×6×6 k-mesh, 10×10×10 k-mesh for the density of states): 56 s on 16 vCPUs (AMD EPYC)."]}}